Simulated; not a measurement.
{"what": "The passage of one Mn atom through monolayer 1T-SnS₂ with no defect.", "series": ["Metals through monolayer 1T-SnS₂ with no defect (the metal changes)", "Mn through openings in monolayer 1T-SnS₂ (the opening changes)", "Mn through sheets with no defect (the sheet changes)"], "method": "Plane-wave PAW DFT in our DFT code, with a smooth cutoff about 480 eV, Gaussian smearing of 0.01 eV, a dipole correction and a search for lower electronic states at each minimum and top. Structures, and every value that names no other method, are from r²SCAN+rVV10 on Γ alone, at its own lattice constant. The values of HSE06+rVV10, rev-vdW-DF2, RPBE are single points at those structures, and not their own minima or saddles. HSE06's rVV10 has our DFT code's own fitted damping. RPBE has no dispersion. Each value under energies includes the change that r²SCAN+rVV10 gave on a Γ-centred 3×3 k-mesh. The periodic cell is neutral, with one guest, and the sheet free-standing, with no substrate, metal film or field. Energies are static, with no zero-point or thermal terms, and with collinear spin and no spin–orbit coupling.", "search": "The learned potential PET-MAD-S 1.6 proposed the structures: it dropped the atom on up to ten spots of each face (or of one, where they're alike) and put it at 16 random places in the sheet, all within 2.4 Å of the cell's middle, and relaxed 7 ways through, of which 1 had its minima relaxed in DFT. The minima and tops given here were then relaxed in r²SCAN+rVV10, with every atom free and the cell fixed, the tops by a climbing elastic band. The atom was also dropped on any of the usual sites that those lacked in r²SCAN+rVV10 itself. The path is the lowest over all those hops, which may be joined through copies by symmetry. Hops that looked far lower than the highest weren't climbed. No path was tried on which the atom stays behind in place of one of the sheet's, so a lower route may exist.", "lab_check": "The barriers are unchecked, as we found no measured one for a metal's passage through a known opening. Against related measurements, mostly on supported sheets or bulk crystals, r²SCAN+rVV10 missed two of our marks. Taking a top under the free atom's energy plus 0.3 eV as passable, it gave 4 of 5 reported outcomes (3 of them inferred with DFT's help), but not the only one that was blocked, Au at bilayer silica. For K on graphene it gave a binding 46% (0.46 eV) stronger, and a height just over 7% lower, than those on graphite, against marks of 25% and 7%. It met our marks on 6 bond lengths in graphene's holes (1.2% off on average; 4 are EXAFS fits of N-doped carbon powders) and on adatoms' sites and magnetism (5 of 6 right, but not Co's site).", "known_errors": "The search can miss a lower path or minimum. A second one, with other random starts and twice the effort, moved 5 of 58 random cases' barriers by over 0.1 eV: one down by 0.4 eV (53%), and four up by 8 to 14%. Another learned potential led DFT to a barrier over 0.1 eV lower in 2 of 27 (by 4 to 5%), and to such a deeper minimum in 1 of 28 (by 7% of its binding). Cells about twice as large moved 10 barriers by 0.05 eV on average (1.5% of their mean, but 45% of the smallest), and their binding energies by up to 7%, though the cases that depend most on the k-mesh weren't among them. In 4 cases VASP, on the same structures, differed by up to 0.02 eV in the barrier (at most 8%) and up to 0.13 eV in the binding energy (29% of that one).", "definitions": "A minimum counts if the guest has pulled none of the sheet's atoms from its place, or else only where no other was found. A landing is the lowest such one that an atom dropped from that side relaxed into, which can lie within the sheet, or at which the proposed paths stopped at over 2.0 Å from the middle on that side, if the way from there has the same top. A barrier is the path's top over that landing, so it leaves out the energy to get away again afterwards. The binding energy is the free atom's and the empty sheet's, less that of the deepest minimum that counts, which needn't lie on the path. A height is over the sheet's middle plane, as that lies about the atom. The solid metal is Mn started in its antiferromagnetic γ form, which in r²SCAN+rVV10 slides to bcc. An atom is out of its place if it has lost over half of its bonds or, except at a landing, if the guest has taken its site. Such exchanges weren't searched for, and can lie much deeper.", "empty_sheet": {"cell": "Sn16S32", "unstrained_lattice_constant_A": 3.655, "faces_are_alike": true, "widest_straight_channel_radius_to_the_nuclei_A": 1.21, "cell_moment_muB": {"r²SCAN+rVV10": 0.0, "HSE06+rVV10": 0.0, "rev-vdW-DF2": 0.0, "RPBE": 0.0}, "highest_filled_and_lowest_empty_level_from_the_upper_vacuum_eV": {"r²SCAN+rVV10": [-7.16, -5.14], "HSE06+rVV10": [-7.49, -4.97]}}, "free_atom_moment_muB": {"r²SCAN+rVV10": 5.0, "HSE06+rVV10": 5.0, "rev-vdW-DF2": 5.0, "RPBE": 5.0}, "outcome": "In r²SCAN+rVV10 the cell's moment is 5 μB at the upper landing and 3 at the top, so the barrier assumes that the spin changes freely on the way.", "energies": {"barrier_from_above_eV": {"r²SCAN+rVV10": 2.76, "HSE06+rVV10": 2.95, "rev-vdW-DF2": 2.32, "RPBE": 2.27}, "binding_energy_eV": {"r²SCAN+rVV10": 3.28, "HSE06+rVV10": 2.83, "rev-vdW-DF2": 3.42, "RPBE": 2.83}, "top_over_the_free_atom_eV": {"r²SCAN+rVV10": -0.52, "HSE06+rVV10": 0.12, "rev-vdW-DF2": -1.1, "RPBE": -0.56}, "deepest_minimum_over_the_solid_metal_eV": {"r²SCAN+rVV10": 0.18}, "top_over_the_solid_metal_eV": {"r²SCAN+rVV10": 2.94}}, "rates": {"about": "log₁₀ of the passages a second of an atom at the upper landing, by Arrhenius's law with an assumed, and not calculated, attempt frequency of 10¹³ per second. It leaves out getting away on the far side, and the atom's leaving by easier ways.", "at_100_C": {"r²SCAN+rVV10": -24.3, "HSE06+rVV10": -26.8, "rev-vdW-DF2": -18.3, "RPBE": -17.7, "spread_in_decades": 9.2}, "at_400_C": {"r²SCAN+rVV10": -7.7, "HSE06+rVV10": -9.1, "rev-vdW-DF2": -4.4, "RPBE": -4.0, "spread_in_decades": 5.1}}, "top_of_the_path": {"nearest_neighbours_A": {"S": [2.19, 2.38], "Sn": [2.52, 2.61, 2.78]}, "guest_hirshfeld_moment_muB": 3.53, "guest_bader_charge_e": 0.85, "sheet_bonds_opened": ["S–Sn from 2.57 to 3.38 Å", "S–Sn from 2.57 to 4.69 Å", "S–Sn from 2.57 to 3.56 Å", "S–Sn from 2.57 to 3.45 Å"], "largest_move_of_a_sheet_atom_A": 1.56, "cell_moment_muB": {"r²SCAN+rVV10": 3.0, "HSE06+rVV10": 3.0, "rev-vdW-DF2": 3.0, "RPBE": 3.0}, "highest_filled_and_lowest_empty_level_from_the_upper_vacuum_eV": {"r²SCAN+rVV10": [-5.78, -5.04], "HSE06+rVV10": [-5.92, -4.89]}, "energy_of_bending_the_sheet_alone_eV": 3.3}, "structures": {"about": "Cartesian positions in Å, from r²SCAN+rVV10, of the guest and of 24 of the sheet's atoms about its way.", "cell": [[14.62, 0.0, 0.0], [-7.31, 12.662, 0.0], [0.0, 0.0, 17.0]], "empty": ["Sn -0.91 1.58 0.00", "S 0.91 0.53 1.46", "S -0.91 -0.53 -1.46", "S -0.91 3.69 1.46", "S -2.74 2.64 -1.46", "Sn 2.74 -4.75 0.00", "Sn 0.91 -1.58 0.00", "S 2.74 -2.64 1.46", "S 0.91 -3.69 -1.46", "Sn 2.74 1.58 0.00", "S 4.57 0.53 1.46", "S 2.74 -0.53 -1.46", "Sn 0.91 4.75 0.00", "S 2.74 3.69 1.46", "S 0.91 2.64 -1.46", "Sn 4.57 -1.58 0.00", "S -4.57 -2.64 1.46", "Sn -4.57 1.58 0.00", "S -2.74 0.53 1.46", "S -4.57 -0.53 -1.46", "Sn -0.91 -4.75 0.00", "Sn -2.74 -1.58 0.00", "S -0.91 -2.64 1.46", "S -2.74 -3.69 -1.46"], "top_of_the_path": ["Mn -0.52 -0.54 -0.19", "Sn -1.02 1.85 -0.85", "S 0.87 0.35 1.52", "S -1.17 -0.41 -2.28", "S -0.92 3.55 1.10", "S -2.96 2.90 -1.88", "Sn 2.80 -4.80 0.27", "Sn 1.10 -2.06 1.47", "S 3.23 -2.86 2.05", "S 0.90 -3.30 -0.73", "Sn 2.76 1.50 -0.06", "S 4.60 0.56 1.51", "S 2.74 -0.60 -1.32", "Sn 0.93 4.76 -0.14", "S 2.66 3.61 1.40", "S 1.13 2.74 -1.74", "Sn 4.59 -1.52 0.03", "S -4.52 -2.56 1.29", "Sn -4.60 1.60 -0.21", "S -2.74 0.61 1.08", "S -4.75 -0.52 -1.75", "Sn -0.93 -4.74 0.40", "Sn -2.90 -1.55 -0.46", "S -1.04 -2.84 2.15", "S -2.62 -3.88 -1.40"]}, "run_times": ["relaxation with r²SCAN+rVV10 in our DFT code (3 atoms): 7 s on 8 vCPUs (AMD EPYC).", "starting structures, relaxed by the learned potential PET-MAD-S 1.6 (48 atoms): 23 s on 4 vCPUs (AMD EPYC).", "r²SCAN+rVV10 relaxations in our DFT code, with searches for lower electronic states, 9 runs (48 to 49 atoms): 19 to 444 s each on 16 vCPUs (AMD EPYC, Intel Xeon).", "a search for resting places and paths, by the learned potential PET-MAD-S 1.6 (49 atoms): 327 s on 8 vCPUs (AMD EPYC).", "r²SCAN+rVV10 climbing elastic band in our DFT code, with a search for lower electronic states at its top, 3 runs (49 atoms): 577 to 1,522 s each on 16 vCPUs (Intel Xeon).", "single points in our DFT code, with searches for lower electronic states, by r²SCAN+rVV10, rev-vdW-DF2, RPBE, 4 runs (1 to 49 atoms): 38 to 287 s each on 16 vCPUs (AMD EPYC).", "HSE06+rVV10 single point in our DFT code, started from r²SCAN+rVV10's, with searches for lower electronic states, 4 runs (1 to 49 atoms): 14 to 22 s each on one H200.", "single points in our DFT code, with searches for lower electronic states, by r²SCAN+rVV10 (48 atoms): 19 s on 16 vCPUs (AMD EPYC).", "r²SCAN+rVV10 relaxation of the solid metal in our DFT code (2 atoms): 13 s on 8 vCPUs (AMD EPYC)."]}